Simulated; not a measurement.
{"formula": "VWNi6", "space_group": "Pmm2", "property": "plasma frequency and Fermi velocity", "method": {"name": "r²SCAN", "program": "The DFT code and BoltzTraP2 26.3.1", "known_error": "In our tests on 28 metals, its plasma frequencies missed the measured ones by 13% in the median and were mostly too high, most of all in the magnets Fe and FeSn, at 1.7 and 2.6 times the measured."}, "notes": ["BoltzTraP2 interpolated the bands from 210 irreducible k-points. The sums over the Fermi surface are at 300 K, without spin–orbit coupling. The plasma frequency is Drude's, unscreened. All electrons are taken to have one mean free path λ, which isn't calculated. Correlations that make electrons heavier are left out.", "These are the figures of the magnetic order that is given, and can change much with that order."], "caution": "The crystal's structure or ground state is in some doubt; see the notes after the results.", "values": {"plasma_frequency_eV": 2.99, "rms_fermi_velocity_1e5_m_per_s": 2.41, "resistivity_times_mean_free_path_1e-16_ohm_m2": 14.7, "lowest_plasma_frequency_eV": 2.08, "highest_plasma_frequency_eV": 3.91, "resistivity_times_mean_free_path_along_best_axis_1e-16_ohm_m2": 9.03, "resistivity_times_mean_free_path_along_worst_axis_1e-16_ohm_m2": 27.8}, "structure": {"cell": {"a": 4.142, "b": 4.952, "c": 4.382}, "sites": [["V", "1a", 0, 0, 0], ["W", "1d", 0.5, 0.5, 0.305], ["Ni", "1b", 0, 0.5, 0.9825], ["Ni", "1c", 0.5, 0, 0.3144], ["Ni", "2g", 0, 0.2477, 0.4913], ["Ni", "2h", 0.5, 0.2462, 0.8109]], "relaxed_in": "r²SCAN", "starting_structure": "a calculated one, made by putting other elements into a structure from the Materials Project or the Crystallography Open Database and relaxing it with the learned potential PET-OMat"}, "ground_state": {"method": "r²SCAN", "program": "dft", "energy_above_hull_meV_per_atom": 1, "magnetic_order": "antiferromagnetic", "kind_of_order_is_decided_in_this_method": false}, "notes_on_the_results": {"notes": ["The plasma frequency is 3.91 eV along b, 2.69 along a and 2.08 along c, with a root mean square of 2.99. On their own k-mesh, these sums have 0.67 states per eV and atom at the Fermi level.", "The resistivity times λ is 9.03 × 10⁻¹⁶ Ω m² along b, 17.6 along a and 27.8 along c, with a harmonic mean of 14.7.", "The remaining notes are on the crystal's structure and ground state.", "The magnetic order is undecided, since the lowest states are too close to rank with confidence. Only some starts reach its moments, and DFT often gives such a metal moments that the real one lacks, so this one's may not be real."]}, "run_times": {"this_property": ["r²SCAN single point with band energies, 4 runs (16 atoms, 504 k-points, spin-polarised): from 49 s (bands at 80 k-points) to 77 s (bands at 210 k-points) on 16 vCPUs (AMD EPYC), summing to 4.3 min.", "BoltzTraP2, band interpolation and Boltzmann transport, 2 runs (16 atoms, 20 bands): 7 s (80 irreducible k-points) and 8 s (210 irreducible k-points) on 4 vCPUs (AMD EPYC).", "Together these used 70 vCPU-minutes."]}}